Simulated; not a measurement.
{"formula": "Mn3CuN", "space_group": "Pm-3m", "property": "magnetic ground state among collinear orders", "method": {"name": "r²SCAN", "program": "dft", "known_error": "On metals of V to Ni other than oxides and halides in our tests, it told rightly whether a magnet has a net moment or is an antiferromagnet in 82 of 96, made strong magnets' net moments 14% too large on average, and gave moments to 13 of 22 that have no magnetic order."}, "notes": ["The moments are spins alone, and a site's is that within a sphere whose radius is about 0.4 of its atom's shortest bond.", "Moments that are too large can reverse the polarisation's sign, as they do in iron.", "In our tests r²SCAN made most magnetic metals' net moments too large, a few by over half. A weak moment can be several times too large, and even a large one may not be real.", "r²SCAN's large moments on Mn made several metals' volumes over 5% too large in our tests."], "caution": "Some of these results are doubtful; see the notes after them.", "values": {"magnetic_order": "ferromagnetic", "kind_of_order_is_decided_in_this_method": false, "net_moment_μB_per_formula_unit": 10.69, "magnetisation_T": 2.04, "site_moments_μB": {"Mn": 3.18, "Cu": 0.05, "N": -0.06}, "spin_polarisation_at_fermi_level_percent": -6, "list_of_orders": [{"order": "parallel spins", "energy_meV_per_magnetic_atom": 0}, {"order": "spins opposed in 1/3 of the Mn–Mn pairs at 2.78 Å and 1/3 of the bridged Mn–Mn pairs at 3.94 Å", "energy_meV_per_magnetic_atom": 18.6}, {"order": "spins opposed in 2/3 of the Mn–Mn pairs at 2.78 Å and 1/3 of the bridged Mn–Mn pairs at 3.94 Å", "energy_meV_per_magnetic_atom": 25}, {"order": "spins opposed in half of the Mn–Mn pairs at 2.78 Å and all of the bridged Mn–Mn pairs at 3.94 Å", "energy_meV_per_magnetic_atom": 115}]}, "measured": ["Measured on CuNMn3 (tetragonal, P4/mmm): ordered moment 1.12 μB (for Mn, Mn III site, approximate).", "Measured on CuNMn3 (tetragonal, P4/mmm): ordered moment 2.85 μB (for Mn, Mn I and II sites, approximate)."], "structure": {"cell": {"a": 3.936}, "sites": [["Mn", "3c", 0, 0.5, 0.5], ["Cu", "1a", 0, 0, 0], ["N", "1b", 0.5, 0.5, 0.5]], "relaxed_in": "r²SCAN", "starting_structure": "a calculated one from the Materials Project"}, "ground_state": {"method": "r²SCAN", "program": "dft", "energy_above_hull_meV_per_atom": 24}, "notes_on_the_results": {"notes": ["By their coarse meshes of k-points, the list's energies can be several meV off.", "The polarisation is averaged over about 0.1 eV, and is negative since it favours the minority spin.", "Learned potentials relaxed some other structures of this formula and put them higher, and DFT didn't calculate them, so one may still be lower.", "The magnetic order is undecided, since the lowest states are too close to rank with confidence. One of them has opposed spins and no net moment, and the values are for another. The pairs that N bridges at over 140° are Mn–N–Mn at 3.94 Å (180°).", "This is the lowest state found from five collinear starts. The list's distances and energies, per Mn, are from rougher runs with fewer k-points, on the structure relaxed from parallel spins. With the two compared states relaxed and with the full k-points, the best other state lies 2.3 meV per Mn higher. The list leaves out further states, from +30 up."]}}